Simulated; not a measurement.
{"fragment": "SiH3SiH2SiH2", "formula": "Si3H7", "covered_by": "Ni*, 18 in the cell, or 15.6 a nm²", "face": "NiSi₂(111)", "about": "Part of a network of reactions for the thermal atomic layer deposition of NiSi2 on itself. The slab was cut from the crystal at rev-vdW-DF2's lattice (a = 5.437 Å), and is 10.9 Å thick, with its lowest 50% of atoms held and Si outermost. In rev-vdW-DF2 it had the lowest surface energy of 18 endings of 9 low-index faces that aren't polar, each in its smallest cell, at chemical potentials midway between those of the film's equilibria with its two neighbouring solids. In rev-vdW-DF2's tests of this slab with Cl, CO and an adatom, a finer k-mesh than the energies' moved an energy of adsorption by up to 0.02 eV (2.5%), a wider cell (where the site was the same) by 0.009 eV (1.1%), and more held layers by 0.01 eV (1.2%), where the percentages are of those energies' mean size.", "method": "Plane-wave PAW DFT in our DFT code. rev-vdW-DF2 made the structures and vibrations, from starts that learned potentials proposed, and r²SCAN+rVV10, optB88-vdW and RPBE are single points on those structures. optB88-vdW is close kin to rev-vdW-DF2, so their agreement shows little. RPBE has no dispersion, so it binds large fragments too weakly, to the slab and to each other. A star marks what is adsorbed. Energies are electronic, with no zero-point energy unless they say so. PET-MAD ran with D3 dispersion. The slab is Ni36Si72, with its lowest 54 atoms held, in a cell of 1.15 nm² by 30 Å, with a dipole correction. Its k-mesh is 2×2 shifted for structures and 3×3 shifted for energies, which are extrapolated from a Gaussian smearing of 0.2 eV. Each energy had a search for lower electronic states. rev-vdW-DF2's also tested for a magnet, and the other methods have spin only where it found one. But r²SCAN+rVV10, which favours magnets, was tried with spin on this layer in any case. In a bond or a structure the slab's atoms are marked (s) and the layer's (l), and z is from the slab's highest atom under the layer alone. Atoms count as bonded within 1.22 times the sum of their covalent radii plus 0.1 Å, and hollows of different stacking aren't told apart. Wavenumbers are with the slab held still, so by the reduced mass the stretch of a bond to one of its atoms is too low, by up to about half where that atom is much the lighter. The layer is held still too, so the stretch of a heavy atom's bond to one of its light atoms can be several times too low. The layer serves as the surface. Its atoms stay near their places in the lowest arrangement found in which all touch the slab, and none of the slab's moves by over about 1.8 Å. Each energy is taken against that layer alone. Whatever the equation names is added to the whole layer. Whether such a layer would form, or last at a process's temperature, isn't tested here.", "the_layer_alone_in_rev-vdW-DF2": {"copies_by_their_bonds": {"Ni to 3 Ni and 4 Si": 9, "Ni to 1 Ni and 3 Si": 9}, "contacts_of_bonding_length_between_copies": {"Ni–Ni": 27}, "it_rebuilds_the_face": "It moves atoms of the slab by up to about 1.4 Å."}, "known_errors": ["Against 9 binding energies of H, O and small molecules on Ru, Rh and Ir, derived from measurements, the mean absolute error was 0.33 eV (29% of the mean size) in rev-vdW-DF2, 0.49 (43%) in r²SCAN+rVV10, 0.33 (29%) in optB88-vdW and 0.29 (25%) in RPBE. In rev-vdW-DF2, all of them were too strong. RPBE's error is mostly that of NH₃ and two alkanes, which it binds too weakly or not at all. In rev-vdW-DF2, 7 differences between them of over 0.2 eV (0.61 on average) were 25% off, and 100% had the right sign. So rev-vdW-DF2 missed our pass mark (0.2 eV and 25%, with differences under 50% off and 85% right in sign). Trends between faces are barely tested. No measured case had a halogen, a precursor or a large ligand, or was on Mo or a compound.", "That check is of clean faces. Among spectators only two values were checked, water's binding among O on Ru and CO's barrier to burning among O on Rh (with 0.44 of a layer, against the measured 0.5), and the mean absolute error was 0.18 eV (20% of the mean size) in rev-vdW-DF2, 0.33 (37%) in r²SCAN+rVV10, 0.18 (21%) in optB88-vdW and 0.27 (30%) in RPBE. These are too few for a pass.", "A lower arrangement may exist. A fragment that is no step's reactant has seldom had such a start.", "Of 161 random states and tops on covered faces, a search twice as long from another seed found one lower by over 0.1 eV for 29 (18%), by 1.12 eV at most, and only a higher one for 25. It found one for 1 of the 2 that had none.", "In 14 random cases with no spin in the narrower cells, VASP's r²SCAN+rVV10 gave the saddles' heights over their two ends within 0.008 eV of this program's on average (1.0% of their mean size), and 0.04 eV at worst."], "search": "The learned potential PET-MAD relaxed 112 starts, and then 64 changes to the lowest. Another learned potential relaxed the lowest again, with more starts. DFT relaxed 5 of the proposed structures.", "reaction": "3 SiH4(g) → SiH3SiH2SiH2* + 2.5 H2(g)", "in_rev-vdW-DF2": {"bonded": "Si to 3 Ni; H to 1 Ni (×4); Si to 1 Ni; Si to 3 Ni and 1 Si", "bonds_to_the_slab_Å": {"Si1–Ni(l)": [2.3, 2.3, 2.39], "H2–Ni(l)": [1.62], "H3–Ni(l)": [1.62], "Si4–Ni(l)": [2.27], "Si7–Ni(l)": [2.33, 2.39, 2.39], "Si7–Si(s)": [2.66], "H9–Ni(l)": [1.57], "H10–Ni(l)": [1.57]}, "own_bonds_Å": {"Si1–H2": 1.68, "Si1–H3": 1.68, "Si1–Si4": 2.32, "Si4–H5": 1.5, "Si4–H6": 1.5, "Si4–Si7": 2.84, "Si7–H8": 1.51, "Si7–H9": 1.71, "Si7–H10": 1.71}, "bader_charge_e": 0.35, "bader_charges_e": {"Si1": 0.91, "Si4": 1.61, "Si7": 1.57}, "work_function_eV": {"the_layer_alone": 4.96, "with_it": 4.85}, "wavenumbers_cm-1": "99 127 166 210 233 245 263 283 357 426 434 445 454 512 591 612 628 629 882 1055 1058 1065 1094 1469 1472 1629 1644 2031 2114 2129"}, "notes": ["So that value says nothing of the layer's effect, and isn't given."], "doubts": ["Some of these results are doubtful; see the notes after them."], "notes_on_the_results": {"doubts": ["In rev-vdW-DF2 1 of 5 starts of SiH3SiH2SiH2* didn't stay as they were. The lowest of those became SiH2SiH2* + SiH3*, 0.19 eV above the given state, which may be short-lived."]}, "run_times": ["a search for a fragment's layers with the learned potential PET-MAD (135 atoms): 3,081 s on 16 vCPUs (AMD EPYC).", "anneals by molecular dynamics, and relaxations with a learned potential, and not DFT (126 atoms): 50 s on one shared H100.", "relaxations with a learned potential, and not DFT, 2 runs (126 to 136 atoms): 1 to 21 s each on one shared H100.", "rev-vdW-DF2 relaxation of a slab in our DFT code, 8 runs (126 to 136 atoms): 141 to 403 s each on 16 vCPUs (AMD EPYC, Intel Xeon).", "rev-vdW-DF2 single point on a slab in our DFT code, with a search for lower electronic states, 4 runs (126 to 136 atoms): 41 to 895 s each on 16 vCPUs (AMD EPYC, Intel Xeon).", "a search for a fragment's poses with the learned potential PET-MAD (136 atoms): 1,210 s on 16 vCPUs (Intel Xeon).", "r²SCAN+rVV10 single point on a slab in our DFT code, with a search for lower electronic states, 2 runs (126 to 136 atoms): 452 to 852 s each on 16 vCPUs (Intel Xeon).", "optB88-vdW single point on a slab in our DFT code, with a search for lower electronic states, 2 runs (126 to 136 atoms): 110 to 112 s each on 16 vCPUs (Intel Xeon).", "RPBE single point on a slab in our DFT code, with a search for lower electronic states, 2 runs (126 to 136 atoms): 60 to 92 s each on 16 vCPUs (AMD EPYC, Intel Xeon).", "r²SCAN+rVV10 single point on a slab in our DFT code, with a search for lower electronic states, 2 runs (126 to 136 atoms): 729 to 1,108 s each on 32 vCPUs (Intel Xeon).", "rev-vdW-DF2 force constants of an adsorbate by finite differences in our DFT code, 2 runs (136 atoms): 864 to 1,126 s each on 16 vCPUs (Intel Xeon)."]}